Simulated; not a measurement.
{"formula": "BaSnO3", "space_group": "Pm-3m", "property": "Seebeck coefficient against doping and temperature", "of": {"carriers": "electrons"}, "method": {"name": "Boltzmann equation at a constant relaxation time, on HSE06's bands with spin–orbit coupling, as our own script fitted them to its levels and r²SCAN's", "program": "The DFT code and BoltzTraP2 26.3.1", "known_error": "In our only tests with gaps over 1 eV in r²SCAN, on three oxides and TiCoSb, whose gaps reach 2.2 eV, it fell short of all 14 measured coefficients, typically by a third."}, "notes": ["BoltzTraP2 interpolated the bands from 131 k-points that symmetry leaves distinct, and misses further points near the edges by about 1 meV.", "Each mass is that of one parabolic band with as many electrons and the same conductivity or Seebeck coefficient.", "While one sign of carrier conducts, the coefficient depends on how the relaxation time changes with energy, and not on its length. The second set of values has scattering in proportion to the density of states, which in doped crystals missed measurements by more, nearly always falling short, and sometimes had the wrong sign.", "The highest power factor is sought among the dopings of 10¹⁷ to 10²¹ per cm³ that give the coefficient the carriers' own sign, and leave the Fermi level within 0.5 eV of the gap.", "Doping only moves the Fermi level in the static crystal's bands, which is crude at 10²¹ per cm³. Phonon drag and polarons are left out, and whether the crystal can be so doped or so heated isn't calculated.", "The remaining notes are on the crystal's structure and ground state.", "The gap of an oxide of Zn, Cd, In or tetravalent Sn in r²SCAN is often half the real one."], "caution": "Some of these results are doubtful; see the notes after them.", "values": {"net_doping_per_cm3": [1e+18, 1e+19, 1e+20, 1e+21], "seebeck_coefficient_microvolt_per_K": {"300 K": [-291, -118, -30, null], "600 K": [-380, -192, -59, null], "900 K": [-433, -241, -87, null]}, "seebeck_coefficient_with_scattering_by_density_of_states_microvolt_per_K": {"300 K": [-243, -85, -16, null], "600 K": [-331, -148, -34, null], "900 K": [-383, -193, -52, null]}, "conductivity_over_relaxation_time_1e18_per_ohm_m_s": {"300 K": [0.14, 1.3, 12, null], "600 K": [0.13, 1.3, 12, null], "900 K": [0.13, 1.3, 12, null]}, "fermi_level_above_the_conduction_band_bottom_eV": {"300 K": [-0.02, 0.07, 0.36, null], "600 K": [-0.1, 0.05, 0.35, null], "900 K": [-0.19, 0.0, 0.34, null]}, "conductivity_mass_in_electron_masses": {"300 K": [0.21, 0.21, 0.24, null], "600 K": [0.21, 0.22, 0.24, null], "900 K": [0.22, 0.22, 0.24, null]}, "seebeck_mass_in_electron_masses": {"300 K": [0.2, 0.21, 0.22, null], "600 K": [0.21, 0.21, 0.22, null], "900 K": [0.21, 0.21, 0.22, null]}, "highest_power_factor_over_relaxation_time_1e10_W_per_m_K2_s": {"300 K": 1.9, "600 K": 5.2, "900 K": 9.4}, "doping_at_that_power_factor_per_cm3": {"300 K": 8e+18, "600 K": 2e+19, "900 K": 4e+19}, "seebeck_coefficient_at_that_power_factor_microvolt_per_K": {"300 K": -130, "600 K": -130, "900 K": -132}, "gap_of_these_bands_eV": 2.51}, "structure": {"cell": {"a": 4.131}, "sites": [["Ba", "1a", 0, 0, 0], ["Sn", "1b", 0.5, 0.5, 0.5], ["O", "3c", 0, 0.5, 0.5]], "relaxed_in": "r²SCAN", "starting_structure": "a calculated one from the Open Quantum Materials Database"}, "ground_state": {"method": "r²SCAN", "program": "dft", "energy_above_hull_meV_per_atom": 0, "magnetic_order": "none"}, "notes_on_the_results": {"notes": ["The bands are r²SCAN's, corrected by a fit to HSE06's own levels at 58 k-points. Near the edges the fit misses a point that is left out of it by about 4 meV, on average.", "The bands have a gap of 2.51 eV, against a gap of 1.57 eV in r²SCAN with spin–orbit coupling.", "Within 0.3 eV of their bottom, the conduction bands have minima at Γ (one valley).", "A null Seebeck coefficient at one doping is where the Fermi level would lie over 0.5 eV beyond the gap, which wasn't calculated.", "The remaining notes are on the crystal's structure and ground state.", "The crystal's relaxation began in space group Imma with 10 atoms in the primitive cell, and ended within 0.03 Å of the higher symmetry of space group Pm-3m."]}, "run_times": {"this_property": ["r²SCAN+SOC single point with band energies, 4 runs (5 atoms, 128 k-points): from 8 s (bands at 15 k-points) to 13 s (bands at 35 k-points) on 4 vCPUs (AMD EPYC), summing to 39 s.", "r²SCAN+SOC single point with band energies (5 atoms, 128 k-points, bands at 113 k-points): 10 s on 16 vCPUs (AMD EPYC).", "Gaussian-process model of a hybrid's correction to the bands, 3 runs: 1 to 2 s each on 4 vCPUs (AMD EPYC), summing to 5 s.", "HSE06+SOC single point with band energies, 2 runs (5 atoms, 5×5×5 k-mesh, light settings): 24 s (bands at 20 k-points) and 25 s (bands at 28 k-points) on 16 vCPUs (AMD EPYC).", "BoltzTraP2, band interpolation and Boltzmann transport (5 atoms, 7 bands, 131 irreducible k-points): 8 s on 4 vCPUs (AMD EPYC).", "BoltzTraP2, band interpolation and search for valleys (5 atoms, 7 bands, 131 irreducible k-points): 4 s on 4 vCPUs (AMD EPYC).", "Together these used 19 vCPU-minutes."]}}